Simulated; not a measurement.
{"formula": "Ca2Ni5Zn12", "space_group": "R-3m", "property": "plasma frequency and Fermi velocity", "method": {"name": "r²SCAN", "program": "The DFT code and BoltzTraP2 26.3.1", "known_error": "In our tests on 28 metals, its plasma frequencies missed the measured ones by 13% in the median and were mostly too high, most of all in the magnets Fe and FeSn, at 1.7 and 2.6 times the measured."}, "notes": ["BoltzTraP2 interpolated the bands from 4879 irreducible k-points. The sums over the Fermi surface are at 300 K, without spin–orbit coupling. The plasma frequency is Drude's, unscreened. All electrons are taken to have one mean free path λ, which isn't calculated. Correlations that make electrons heavier are left out."], "structure": {"cell": {"a": 8.749, "c": 12.548}, "sites": [["Ca", "6c", 0, 0, 0.3364], ["Ni", "6c", 0, 0, 0.0987], ["Ni", "9d", 0.5, 0, 0.5], ["Zn", "18f", 0.2837, 0, 0], ["Zn", "18h", 0.1573, 0.8427, 0.1825]], "relaxed_in": "r²SCAN", "starting_structure": "a calculated one from the Alexandria database"}, "values": {"plasma_frequency_eV": 3.91, "rms_fermi_velocity_1e5_m_per_s": 4.34, "resistivity_times_mean_free_path_1e-16_ohm_m2": 15.0, "lowest_plasma_frequency_eV": 3.36, "highest_plasma_frequency_eV": 4.83, "resistivity_times_mean_free_path_along_best_axis_1e-16_ohm_m2": 10.4, "resistivity_times_mean_free_path_along_worst_axis_1e-16_ohm_m2": 19.2}, "ground_state": {"method": "r²SCAN", "program": "dft", "energy_above_hull_meV_per_atom": 33, "magnetic_order": "none"}, "notes_on_the_results": {"notes": ["The plasma frequency is 3.36 eV in the ab plane and 4.83 along c, with a root mean square of 3.91. On their own k-mesh, these sums have 0.45 states per eV and atom at the Fermi level.", "The resistivity times λ is 19.2 × 10⁻¹⁶ Ω m² in the ab plane and 10.4 along c, with a harmonic mean of 15.0."]}, "run_times": {"this_property": ["r²SCAN single point with band energies, 16 runs (19 atoms, 175 k-points): from 14 s (bands at 44 k-points) to 1.8 min (bands at 897 k-points) on 16 vCPUs, summing to 17 min.", "BoltzTraP2, band interpolation and Boltzmann transport, 5 runs (19 atoms, 9 bands): from 3 s (44 irreducible k-points) to 21 s (1,794 irreducible k-points) on 4 vCPUs (AMD EPYC), summing to 37 s.", "BoltzTraP2, band interpolation and Boltzmann transport (19 atoms, 9 bands, 4,879 irreducible k-points): 1.8 min on 32 vCPUs (AMD EPYC).", "Together these used 5.4 vCPU-hours."]}}